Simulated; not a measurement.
{"defect": "interstitial H", "place": "1.4 Å into the amorphous Al₂O₃ from interface 2, amorphous ZrO₂ over amorphous Al₂O₃", "stack": "amorphous ZrO₂ on amorphous Al₂O₃", "series": ["interstitial H in a stack of amorphous ZrO₂ on amorphous Al₂O₃, by its depth at interface 2, amorphous ZrO₂ over amorphous Al₂O₃"], "model": "The clean cell has 250 atoms and is 11.0 × 11.0 Å in the plane. It repeats 12 Å of amorphous ZrO₂ and 11 Å of amorphous Al₂O₃, with no vacuum. The periodic stack has 12 Å of amorphous ZrO₂ and 11 Å of amorphous Al₂O₃, with two abrupt interfaces and no hydrogen. Both glasses were melted and quenched together, with walls to keep their cations from mixing, on the learned potential NEP89, and then annealed on the learned potential PET-MAD, while a restraint kept the layers from polarising along the normal. This one was chosen from 8 that r²SCAN relaxed, by their energies, gaps, built-in fields and odd coordinations. It was made with Hf, of which Zr then replaced all. r²SCAN aged it by keeping whichever of 294 local disturbances lowered it, and relaxed its atoms and its period at a fixed area. The glass rearranged a little on that replacement, with atoms moving by up to 1.3 Å. It is one model of many possible local structures.", "method": "Plane-wave PAW DFT in our DFT code, with waves that fade out about a cutoff of 510 eV and end at 561, the one k-point (¼, ¼, ¼) and 0.01 eV of Gaussian smearing. The meta-GGA r²SCAN and the screened hybrid HSE06 each relaxed all the atoms, at a fixed lattice. The learned potential PET-MAD, which knows no charge, relaxed 100 starts near this site and proposed 32 forms. Rough neutral single points, and then the relaxed states' orbitals, suggested which charges could be stable with the Fermi level between about 0.0 and 5.8 eV on HSE06's scale below. No charge past ±4 was tried, nor past ±2 in a cell that differs from the clean one only by an O atom or an added H. r²SCAN relaxed the likeliest forms, and some that were built by rule, with the charge +2, +1, 0, −1 or −2. In each charge that it held, it also relaxed any new form among the lowest two that another learned potential found from those forms and 32 or more distortions. That search had two rounds, whose starts and forms are counted together, repeats included. The second had more and other distortions, and handed up to twice as many forms to r²SCAN. HSE06 relaxed the lowest of them and further starts, with the charge +1, 0 or −1. Each charge's lowest state was then solved again, in every functional, with a free spin and a search for lower electronic states. A charge counts only if it stays at the defect. Its periodic images are removed by this study's own solution of Komsa and Pasquarello's model, with a Gaussian charge and a fitted dipole between layers of calculated permittivity, lined up at the far atoms. As a check, HSE06 relaxed each state again in a cell of twice the area, without that search. A layer's band edges are calculated apart, in the same functional on a k-mesh, and lined up by the potential at its inner atoms. They are the bulk material's, and lack a thin layer's confinement, though a monolayer's are those of the lone sheet. A crystal's have r²SCAN's shift from spin–orbit coupling, which nothing else has, and a glass's lie in the tails of its bands. No energy has vibrations or temperature.", "known_errors": "Against 10 measured levels of dangling bonds at Si and SiC under SiO₂, HSE06 was 0.58 eV off on average (28% of the gap). That failed our check, as it did no better between like cases than predicting no change. On Si its +1/0 levels were on average 0.31 eV too low (28%), and its 0/−1 levels 0.13 eV too high (12%). On SiC those of a C adatom over a second-layer C, which may not be the measured centre, were 2.01 eV too high (62%). Against 46 measured levels of main-group defects in bulk crystals, placed in the middle of such stacks' channels, HSE06 gave a value for 43, and was 0.13 eV off on average (7% of the gap). That missed our marks, but beat predicting no change between like cases. Against 24 measured levels of transition metals placed likewise, HSE06 was 0.18 eV off on average (13% of the gap). That passed our check. Against 9 measured levels in insulators, which are less surely assigned, HSE06 gave a value for 7, and was 0.54 eV off on average (8% of the insulator's calculated gap), mostly too low. That missed our marks, but beat predicting no change between like cases. Against 36 measured valence offsets at insulators, HSE06 was 0.73 eV off on average (36% of their size), mostly too low. That missed our marks, but beat predicting no change between like cases. HSE06's isotropic hyperfine couplings were a median of 22% from 9 measured ones. That missed our marks, but beat predicting no change between like cases. A 4×4 k-mesh moved r²SCAN's formation energies of seven defects by up to 0.03 eV (about 1%) in a stack on Si that is 12 Å wide, and a Si vacancy's by 0.18 eV (about 5%) in one of 11 Å. The search for forms had one round unless the method says two, and it can miss a lower one, above all in a glass. After one round, a harder search put some charge over 0.1 eV lower in r²SCAN in 18 of 70 random defects, by 0.55 eV on average (19% of those formation energies) and up to 1.3. After two, a third round did so in 8 of 50 others, by 0.47 eV on average (23% of those formation energies) and up to 1.0. A state with fewer than two unpaired electrons had our DFT code's light search for lower electronic states, and its standard one lowered none of 180 such states. In 139 defects, VASP's r²SCAN levels on the same structures differed by 0.02 eV on average (0.8% of the first layer's HSE06 gap).", "notes": ["In HSE06 these atoms have left their sites in the clean stack, by up to 1.5 Å: in charge +1, Al166. The energies and levels of such a charge include that rearrangement.", "In HSE06's charge 0 the H is no atom or hydride, but still a proton on an anion, and each electron beyond charge +1 lies on the stack's own atoms beside it.", "In charge +1 it lies 3.4 Å into the amorphous Al₂O₃ from interface 2, amorphous ZrO₂ over amorphous Al₂O₃.", "In HSE06 the valence band of amorphous Al₂O₃ reaches into the gap of amorphous ZrO₂, to 0.35 eV, so a level or a Fermi level under that lies in that band."], "conventions": "Edges, levels and orbitals count from each functional's own valence edge of amorphous ZrO₂, where that layer comes nearest to the defect. A formation energy has the Fermi level there, and exchanges atoms with H₂ molecules. Atoms keep their numbers in the clean stack. The near atoms' places count from the defect's centre, with z across the layers. Each is at its periodic image nearest that, so a bond may cross the cell's edge. An IAO charge is an atom's charge in our DFT code's intrinsic atomic orbitals. A distortion includes any shift of whole layers against each other, which so small a cell can exaggerate.", "band_edges_eV": {"HSE06": {"amorphous ZrO₂": {"valence": 0.0, "conduction": 5.06}, "amorphous Al₂O₃": {"valence": 0.35, "conduction": 5.79}}, "HISS": {"amorphous ZrO₂": {"valence": 0.0, "conduction": 5.85}, "amorphous Al₂O₃": {"valence": 0.27, "conduction": 6.78}}, "TASK": {"amorphous ZrO₂": {"valence": 0.0, "conduction": 4.67}, "amorphous Al₂O₃": {"valence": 0.45, "conduction": 6.56}}, "r²SCAN": {"amorphous ZrO₂": {"valence": 0.0, "conduction": 3.99}, "amorphous Al₂O₃": {"valence": 0.49, "conduction": 4.86}}}, "lowest held charges as the Fermi level rises through the gap of amorphous ZrO₂": {"HSE06": ["+1", "−1"], "HISS": ["+1", "−1"], "TASK": ["+1", "−1"], "r²SCAN": ["+1", "−1"]}, "charge_transition_levels": [{"charges": "+1/0", "eV": {"HSE06": 4.84, "HISS": 5.51, "TASK": 4.28, "r²SCAN": 4.09}, "against amorphous ZrO₂": {"in the gap": ["HSE06", "HISS", "TASK"], "over the conduction edge": ["r²SCAN"]}, "in_HSE06": {"both_charges_can_be_the_lowest": false, "mass_weighted_distortion_angstrom_root_u": 13.7, "note": "The two charges differ in their bonds, so the distortion and any relaxation energy include that rebonding, which may have a barrier.", "from the edges of amorphous ZrO₂, eV": {"over_valence": 4.84, "under_conduction": 0.22}, "from the edges of amorphous Al₂O₃, eV": {"over_valence": 4.49, "under_conduction": 0.95}, "at the fixed atoms of charge 0": {"vertical_level_eV": 3.38, "relaxation_energy_eV": 1.46}, "eV in a cell of twice the area": 4.89}}, {"charges": "+1/−1", "eV": {"HSE06": 4.11, "HISS": 4.69, "TASK": 3.42, "r²SCAN": 3.3}, "against amorphous ZrO₂": {"in the gap": ["HSE06", "HISS", "TASK", "r²SCAN"]}, "in_HSE06": {"both_charges_can_be_the_lowest": true, "mass_weighted_distortion_angstrom_root_u": 16.5, "note": "The two charges differ in their bonds, so the distortion and any relaxation energy include that rebonding, which may have a barrier.", "from the edges of amorphous ZrO₂, eV": {"over_valence": 4.11, "under_conduction": 0.95}, "from the edges of amorphous Al₂O₃, eV": {"over_valence": 3.76, "under_conduction": 1.68}, "eV in a cell of twice the area": 4.13}}, {"charges": "0/−1", "eV": {"HSE06": 3.38, "HISS": 3.87, "TASK": 2.56, "r²SCAN": 2.52}, "against amorphous ZrO₂": {"in the gap": ["HSE06", "HISS", "TASK", "r²SCAN"]}, "in_HSE06": {"both_charges_can_be_the_lowest": false, "mass_weighted_distortion_angstrom_root_u": 15.0, "note": "The two charges differ in their bonds, so the distortion and any relaxation energy include that rebonding, which may have a barrier.", "from the edges of amorphous ZrO₂, eV": {"over_valence": 3.38, "under_conduction": 1.68}, "from the edges of amorphous Al₂O₃, eV": {"over_valence": 3.03, "under_conduction": 2.41}, "at the fixed atoms of charge −1": {"vertical_level_eV": 0.36, "relaxation_energy_eV": 3.02}, "eV in a cell of twice the area": 3.37}}], "U = E(q+1) + E(q−1) − 2E(q), in eV, by q": {"0": {"HSE06": -1.46, "HISS": -1.63, "TASK": -1.71, "r²SCAN": -1.57}}, "charge_states": [{"charge": "+1", "formation_energy_eV": {"HSE06": -3.53, "HISS": -4.17, "r²SCAN": -2.63}, "in_HSE06": {"net_spin_moment_mu_B": 0, "atoms": [{"atom": "H251", "bonds_angstrom": {"O112": 0.978}, "iao_charge": 0.39}, {"atom": "Zr7", "bonds_angstrom": {"O249": 2.041, "O84": 2.068, "O102": 2.113, "O207": 2.133, "O193": 2.261, "O114": 2.265, "O52": 2.415}, "iao_charge": 1.57, "iao_charge_in_the_clean_stack": 1.57}, {"atom": "O109", "bonds_angstrom": {"Zr30": 2.013, "Al170": 2.036, "Zr18": 2.094}, "bond_angles_degrees": [95.2, 97.2, 137.7], "iao_charge": -0.82, "iao_charge_in_the_clean_stack": -0.8}, {"atom": "O96", "bonds_angstrom": {"Al162": 1.749, "Al172": 1.886, "Al152": 1.926}, "bond_angles_degrees": [97.5, 106.1, 126.8], "iao_charge": -0.9, "iao_charge_in_the_clean_stack": -0.87}, {"atom": "Al146", "bonds_angstrom": {"O218": 1.774, "O185": 1.779, "O115": 1.787, "O211": 1.809}, "bond_angles_degrees": [83.7, 95.5, 99.2, 111.4, 122.3, 148.5], "iao_charge": 1.38, "iao_charge_in_the_clean_stack": 1.33}, {"atom": "O112", "bonds_angstrom": {"H251": 0.978, "Al151": 1.802, "Al139": 1.821}, "bond_angles_degrees": [96.1, 121.6, 138.3], "iao_charge": -0.8, "iao_charge_in_the_clean_stack": -0.91}, {"atom": "Al166", "bonds_angstrom": {"O69": 1.763, "O233": 1.811, "O80": 1.91, "O248": 1.913, "O209": 1.916}, "iao_charge": 1.33, "iao_charge_in_the_clean_stack": 1.39}], "new_bonds_angstrom": {"O60–Al151": 2.19, "O109–Al170": 2.04, "O112–H251": 0.98, "O115–Al126": 1.99, "O119–Al149": 2.1, "Al166–O209": 1.92, "Al166–O248": 1.91}, "broken_bonds_angstrom": {"Zr7–O109": 3.12, "O96–Al146": 2.62, "O112–Al166": 3.34}, "largest_move_of_a_host_atom_angstrom": {"within 5 Å": 1.5, "beyond": 0.37}, "included_correction_for_periodic_images_eV": 0.05, "near_atoms_angstrom": {"O120": [0.48, -0.54, 0.24], "Al136": [0.35, -1.03, -1.43], "Al170": [-1.2, 2.09, 0.32], "Zr38": [1.47, 0.86, 1.75], "O204": [-2.33, 0.69, 0.31], "O80": [0.76, 0.41, -2.34], "O202": [0.49, 2.34, 0.83], "O46": [-0.56, -0.36, 2.46], "Zr25": [0.4, -2.07, 1.64], "O248": [-1.16, -1.14, -2.33], "O233": [-1.2, 2.11, -1.58], "Al166": [-1.08, 0.72, -2.74], "O101": [2.27, -2.28, 0.51], "H251": [0.31, 2.67, -2.0], "O217": [1.3, -2.41, -2.0], "O227": [-1.21, -3.13, 0.72], "Zr18": [-2.6, 0.33, 2.38], "Al122": [-3.48, 0.21, -0.92], "O109": [-1.8, 2.27, 2.25], "O209": [-2.98, 0.5, -2.64], "O112": [1.1, 3.2, -2.23], "O69": [-0.62, 0.75, -4.44], "Al139": [2.85, 2.93, -2.61], "O207": [-2.15, 0.4, 4.46], "O185": [3.11, 1.49, -3.67], "Zr30": [-2.49, 4.16, 2.14], "Al151": [1.28, 4.9, -1.67], "O193": [-4.25, 1.28, 3.14], "Zr7": [-3.29, 2.13, 5.0], "O84": [-1.54, 3.1, 5.5], "O102": [-3.6, 3.89, 3.88], "O211": [-5.29, 0.69, -3.99], "Al146": [4.49, 1.77, -4.77], "O52": [-2.27, 1.13, 6.95], "O218": [3.49, 2.15, -6.19], "O249": [-4.64, 0.85, 5.84], "O115": [-5.29, 3.04, -4.46], "Al162": [-3.79, 1.03, -7.46], "O114": [-4.09, 3.71, 6.4], "Al172": [3.99, 1.33, -7.74], "O96": [-5.42, 0.74, -6.91], "Al152": [5.27, -1.15, -7.11]}}, "change of HSE06's formation energy in a cell of twice the area, eV": 0.03, "higher_forms_without_the_electronic_search": {"r²SCAN": [{"eV_higher": 0.05, "net_spin_moment_mu_B": 0, "new_bonds_angstrom": {"O112–H251": 0.97, "O115–Al126": 2.01, "Al166–O209": 1.9, "Al166–O248": 1.9}, "broken_bonds_angstrom": {"O112–Al166": 3.35}}, {"eV_higher": 0.46, "net_spin_moment_mu_B": 0, "new_bonds_angstrom": {"O60–Al151": 2.27, "O109–Al170": 1.96, "O202–H251": 0.98}, "broken_bonds_angstrom": {"Zr7–O109": 3.31, "Zr38–O120": 3.01, "Al144–O202": 2.93}}, {"eV_higher": 0.81, "net_spin_moment_mu_B": 0, "new_bonds_angstrom": {"O60–Al151": 2.14, "O109–Al170": 1.98, "O112–H251": 0.99}, "broken_bonds_angstrom": {"Zr7–O109": 3.17}}, {"eV_higher": 0.87, "net_spin_moment_mu_B": 0, "new_bonds_angstrom": {"O60–Al151": 2.06, "O109–Al170": 2.02, "O112–H251": 0.97, "Al151–O212": 2.05}, "broken_bonds_angstrom": {"Zr7–O109": 3.14, "O112–Al151": 2.85}}, {"eV_higher": 0.94, "net_spin_moment_mu_B": 0, "new_bonds_angstrom": {"O109–Al170": 1.85, "O233–H251": 0.98}, "broken_bonds_angstrom": {"Zr7–O109": 2.99}}, {"eV_higher": 1.02, "net_spin_moment_mu_B": 0, "new_bonds_angstrom": {"O109–Al170": 1.99, "O225–H251": 1.0}, "broken_bonds_angstrom": {"Zr7–O109": 3.16}}]}}, {"charge": "0", "formation_energy_eV": {"HSE06": 1.31, "HISS": 1.34, "r²SCAN": 1.46}, "in_HSE06": {"net_spin_moment_mu_B": 1, "atoms": [{"atom": "H251", "bonds_angstrom": {"O120": 1.0}, "iao_charge": 0.37}, {"atom": "Zr25", "bonds_angstrom": {"O46": 2.1, "O120": 2.144, "O101": 2.186, "O227": 2.193, "O91": 2.204, "O199": 2.248, "O86": 2.363}, "iao_charge": 1.45, "iao_charge_in_the_clean_stack": 1.64}, {"atom": "Zr38", "bonds_angstrom": {"O202": 1.952, "O219": 2.073, "O214": 2.084, "O86": 2.157, "O189": 2.322, "O46": 2.389}, "iao_charge": 1.48, "iao_charge_in_the_clean_stack": 1.65}, {"atom": "Zr7", "bonds_angstrom": {"O249": 2.045, "O84": 2.07, "O102": 2.115, "O207": 2.143, "O114": 2.249, "O193": 2.25, "O52": 2.369}, "iao_charge": 1.56, "iao_charge_in_the_clean_stack": 1.57}, {"atom": "O109", "bonds_angstrom": {"Zr30": 2.003, "Al170": 2.043, "Zr18": 2.125}, "bond_angles_degrees": [92.7, 97.8, 135.1], "iao_charge": -0.82, "iao_charge_in_the_clean_stack": -0.8}, {"atom": "O120", "bonds_angstrom": {"H251": 1.0, "Al136": 1.735, "Zr25": 2.144}, "bond_angles_degrees": [104.4, 107.4, 128.2], "iao_charge": -0.77, "iao_charge_in_the_clean_stack": -0.83}, {"atom": "Al144", "bonds_angstrom": {"O214": 1.77, "O108": 1.783, "O225": 1.787, "O198": 1.802}, "bond_angles_degrees": [87.9, 102.2, 103.7, 104.6, 122.8, 131.8], "iao_charge": 1.29, "iao_charge_in_the_clean_stack": 1.27}, {"atom": "O202", "bonds_angstrom": {"Al170": 1.735, "Zr38": 1.952}, "bond_angles_degrees": [138.3], "iao_charge": -0.81, "iao_charge_in_the_clean_stack": -0.82}], "new_bonds_angstrom": {"O109–Al170": 2.04, "O120–H251": 1.0}, "broken_bonds_angstrom": {"Zr7–O109": 3.19, "Zr38–O120": 3.31, "Al144–O202": 3.31}, "largest_move_of_a_host_atom_angstrom": {"within 5 Å": 0.92, "beyond": 0.32}, "hirshfeld_spins": {"Zr25": 0.42, "Zr38": 0.27}, "hyperfine_couplings_MHz": [{"atom": "Zr25", "isotope": "Zr-91", "isotropic": 56.3, "principal_values": [19.7, 70.3, 78.8]}, {"atom": "Zr38", "isotope": "Zr-91", "isotropic": -29.1, "principal_values": [-55.6, -18.3, -13.3]}, {"atom": "H251", "isotope": "H-1", "isotropic": 6.8, "principal_values": [-0.9, 5.5, 15.8]}, {"atom": "Zr3", "isotope": "Zr-91", "isotropic": 6.3, "principal_values": [4.3, 5.8, 8.8]}], "localised_orbitals": [{"eV": 3.8, "spin": "up", "filling": 1.0, "share_on_the_near_atoms": 0.78, "largest_shares": {"Zr25": 0.35, "Zr38": 0.21, "H251": 0.06, "O86": 0.06}}], "included_correction_for_periodic_images_eV": -0.01, "near_atoms_angstrom": {"H251": [0.0, 0.0, 0.0], "O120": [-0.23, -0.95, -0.2], "O202": [0.37, 1.46, 0.48], "Al136": [0.21, -1.26, -1.85], "Al170": [-1.26, 2.0, 0.26], "O46": [-0.49, -0.33, 2.45], "O80": [0.92, 0.26, -2.36], "Zr25": [0.37, -2.03, 1.55], "O204": [-2.46, 0.7, 0.37], "Zr38": [1.52, 0.86, 1.94], "O233": [-1.33, 2.09, -1.6], "O101": [2.28, -2.14, 0.48], "Al166": [-0.04, 1.72, -2.71], "Zr18": [-2.55, 0.31, 2.4], "O217": [1.44, -2.48, -2.08], "Al122": [-3.44, 0.0, -0.87], "O227": [-1.25, -3.27, 0.76], "O109": [-1.69, 2.25, 2.24], "O86": [2.14, -1.04, 2.76], "O189": [3.55, 0.37, 0.92], "O214": [2.54, 2.68, 1.92], "O219": [1.04, 1.29, 3.91], "O199": [-0.48, -2.77, 3.5], "O91": [1.14, -4.1, 1.54], "O225": [0.85, 4.73, 0.05], "Al144": [1.87, 4.24, 1.43], "O207": [-2.11, 0.42, 4.48], "Zr30": [-2.4, 4.11, 2.14], "O193": [-4.18, 1.29, 3.15], "O198": [1.38, 4.49, 3.14], "Zr7": [-3.26, 2.14, 5.02], "O108": [3.3, 5.31, 1.29], "O84": [-1.51, 3.14, 5.49], "O102": [-3.58, 3.89, 3.87], "O52": [-2.29, 1.19, 6.95], "O249": [-4.64, 0.87, 5.83], "O114": [-4.07, 3.73, 6.38]}}, "change of HSE06's formation energy in a cell of twice the area, eV": 0.08, "higher_forms_without_the_electronic_search": {"r²SCAN": [{"eV_higher": 0.23, "net_spin_moment_mu_B": 1, "new_bonds_angstrom": {"Zr37–O219": 2.52, "O109–Al170": 1.95, "O202–H251": 0.98}, "broken_bonds_angstrom": {"Zr7–O109": 3.3, "Al144–O202": 2.61}}, {"eV_higher": 0.29, "net_spin_moment_mu_B": 1, "new_bonds_angstrom": {"Zr38–O87": 2.83, "O120–H251": 0.98}, "broken_bonds_angstrom": {"Zr38–O120": 3.43}}, {"eV_higher": 0.86, "net_spin_moment_mu_B": 1, "new_bonds_angstrom": {"Zr9–O237": 2.29, "Zr38–H251": 2.35}, "broken_bonds_angstrom": {"Zr36–O237": 3.06, "O86–Al161": 2.68}}]}}, {"charge": "−1", "formation_energy_eV": {"HSE06": 4.69, "HISS": 5.21, "r²SCAN": 3.98}, "in_HSE06": {"net_spin_moment_mu_B": 0, "atoms": [{"atom": "H251", "bonds_angstrom": {"Zr38": 1.87}, "iao_charge": -0.26}, {"atom": "Zr3", "bonds_angstrom": {"O219": 1.958, "O46": 2.074, "O175": 2.134, "O184": 2.177, "O86": 2.262, "O207": 2.317, "O75": 2.324}, "iao_charge": 1.55, "iao_charge_in_the_clean_stack": 1.58}, {"atom": "O199", "bonds_angstrom": {"Zr35": 2.033, "Zr25": 2.193, "Zr20": 2.197}, "bond_angles_degrees": [101.5, 107.2, 144.6], "iao_charge": -0.8, "iao_charge_in_the_clean_stack": -0.86}, {"atom": "Zr28", "bonds_angstrom": {"O222": 1.958, "O57": 2.002, "O58": 2.062, "O89": 2.067, "O79": 2.087, "O90": 2.645}, "iao_charge": 1.59, "iao_charge_in_the_clean_stack": 1.62}, {"atom": "O184", "bonds_angstrom": {"Zr37": 2.026, "Zr36": 2.111, "Zr3": 2.177}, "bond_angles_degrees": [92.9, 108.5, 133.4], "iao_charge": -0.77, "iao_charge_in_the_clean_stack": -0.79}, {"atom": "Zr36", "bonds_angstrom": {"O47": 2.064, "O89": 2.069, "O51": 2.074, "O175": 2.082, "O184": 2.111, "O75": 2.218}, "iao_charge": 1.6, "iao_charge_in_the_clean_stack": 1.62}, {"atom": "O237", "bonds_angstrom": {"Zr29": 2.102, "Zr14": 2.235, "Zr9": 2.257}, "bond_angles_degrees": [100.3, 104.2, 138.4], "iao_charge": -0.87, "iao_charge_in_the_clean_stack": -0.89}, {"atom": "Zr38", "bonds_angstrom": {"H251": 1.87, "O202": 2.012, "O214": 2.064, "O86": 2.166, "O189": 2.226, "O120": 2.28, "O219": 2.587}, "iao_charge": 1.53, "iao_charge_in_the_clean_stack": 1.65}], "new_bonds_angstrom": {"Zr9–O237": 2.26, "Zr38–H251": 1.87}, "broken_bonds_angstrom": {"Zr3–O199": 2.97, "Zr28–O184": 2.95, "Zr36–O237": 3.19, "Zr38–O46": 3.23, "O86–Al161": 2.89, "Al135–O173": 2.35}, "largest_move_of_a_host_atom_angstrom": {"within 5 Å": 0.54, "beyond": 0.63}, "localised_orbitals": [{"eV": 0.99, "spin": "both", "filling": 1.0, "share_on_the_near_atoms": 0.88, "largest_shares": {"H251": 0.52, "Zr38": 0.09}}], "included_correction_for_periodic_images_eV": 0.01, "near_atoms_angstrom": {"O120": [0.31, -0.65, 0.13], "Al136": [0.34, -1.14, -1.57], "Zr38": [1.64, 0.79, 1.31], "Al170": [-1.19, 1.94, 0.18], "H251": [2.14, 1.04, -0.48], "O204": [-2.36, 0.63, 0.42], "O202": [0.34, 2.28, 0.93], "O80": [0.95, 0.25, -2.43], "Zr25": [0.35, -2.13, 1.61], "O46": [-0.96, -0.72, 2.49], "O233": [-1.2, 2.1, -1.59], "Al166": [0.02, 1.71, -2.77], "O86": [1.6, -0.86, 2.72], "O101": [2.42, -2.19, 0.62], "O217": [1.48, -2.44, -1.92], "O227": [-1.26, -3.2, 0.74], "Al122": [-3.45, 0.04, -0.85], "Zr18": [-2.77, 0.17, 2.42], "O189": [3.75, 0.21, 0.93], "O219": [0.88, 1.43, 3.7], "O214": [2.71, 2.47, 1.82], "Zr3": [0.04, -0.25, 4.24], "O199": [-0.45, -3.07, 3.42], "O207": [-2.17, 0.39, 4.48], "O184": [1.57, -1.47, 5.22], "Zr37": [3.39, -0.79, 4.65], "O75": [-1.17, -1.65, 5.64], "Zr35": [0.37, -4.93, 3.54], "Zr20": [-2.23, -3.29, 4.69], "O175": [0.32, 0.43, 6.24], "O222": [2.02, -4.35, 4.41], "O79": [4.34, -2.59, 4.81], "Zr36": [0.53, -1.48, 7.05], "Zr28": [3.13, -3.86, 5.94], "O89": [2.11, -2.77, 7.38], "O51": [-0.36, -3.19, 7.83], "O47": [1.44, -0.62, 8.69], "O58": [2.13, -5.31, 7.01], "O57": [4.86, -4.85, 6.12], "Zr9": [-2.76, 0.89, 9.01], "O237": [-1.72, -1.09, 9.29], "O90": [4.62, -2.8, 7.86], "Zr14": [-2.13, -3.26, 8.94], "Zr29": [-1.23, -1.13, 11.34]}}, "change of HSE06's formation energy in a cell of twice the area, eV": 0.07, "higher_forms_without_the_electronic_search": {"HSE06": [{"eV_higher": 0.14, "net_spin_moment_mu_B": 0, "new_bonds_angstrom": {"Zr38–H251": 1.96, "Al170–H251": 1.77}, "broken_bonds_angstrom": {"Zr38–O120": 3.48}}], "r²SCAN": [{"eV_higher": 0.08, "net_spin_moment_mu_B": 0, "new_bonds_angstrom": {"Zr38–H251": 1.96, "Al170–H251": 1.78}, "broken_bonds_angstrom": {"Zr38–O120": 3.5}}, {"eV_higher": 0.18, "net_spin_moment_mu_B": 0, "new_bonds_angstrom": {"Zr9–O237": 2.29, "Al136–H251": 1.63, "Al137–O248": 1.99, "Al166–H251": 1.91}, "broken_bonds_angstrom": {"Zr36–O237": 3.07, "O86–Al161": 2.76}}, {"eV_higher": 0.21, "net_spin_moment_mu_B": 0, "new_bonds_angstrom": {"Zr9–O237": 2.27, "Zr38–H251": 2.19, "Al144–H251": 1.77}, "broken_bonds_angstrom": {"Zr3–O199": 2.85, "Zr36–O237": 3.16, "Zr38–O46": 3.09, "O86–Al161": 2.73}}, {"eV_higher": 0.38, "net_spin_moment_mu_B": 0, "new_bonds_angstrom": {"Al144–H251": 1.6}}, {"eV_higher": 0.81, "net_spin_moment_mu_B": 0, "new_bonds_angstrom": {"Al142–H251": 1.81, "Al167–H251": 1.65}}, {"eV_higher": 0.86, "net_spin_moment_mu_B": 0, "new_bonds_angstrom": {"O115–Al168": 2.1, "Al142–H251": 1.79, "Al151–H251": 1.74}, "broken_bonds_angstrom": {"Al144–O202": 2.64}}, {"eV_higher": 1.45, "net_spin_moment_mu_B": 0, "new_bonds_angstrom": {"Zr37–O219": 2.4, "O109–Al170": 1.93, "O202–H251": 0.98}, "broken_bonds_angstrom": {"Zr7–O109": 3.29, "Al144–O202": 2.37}}]}}], "charges_tried_and_not_held": {"r²SCAN": {"+2": "the charge or a change of bonds went elsewhere in the stack", "−2": "an electron lay in the stack's own empty states, wholly or in part"}}, "agreement_of_the_functionals": {"formation_energies_of_one_sign": "3 of 3"}, "run_times": ["r²SCAN relaxation in our DFT code, 26 runs (250 to 251 atoms): 46 to 1,612 s each on 16 vCPUs (AMD EPYC, Intel Xeon).", "search of the defect's forms with the learned potential PET-MAD, 2 runs (251 atoms): 218 to 509 s each on 16 vCPUs (Intel Xeon).", "r²SCAN single point with a search for lower states in our DFT code, 6 runs (250 to 251 atoms): 138 to 974 s each on 16 vCPUs (AMD EPYC, Intel Xeon).", "r²SCAN rough single points on the proposed forms in our DFT code, 8 runs (251 atoms): 98 to 469 s each on 16 vCPUs (AMD EPYC, Intel Xeon).", "relaxations with a learned potential, and not DFT, 6 runs (251 atoms): 11 to 25 s each on one shared H100.", "r²SCAN relaxation in our DFT code, 11 runs (250 to 251 atoms): 12 to 24 s each on one H100.", "HSE06 relaxation in our DFT code, 5 runs (250 to 251 atoms): 357 to 1,479 s each on 16 vCPUs (AMD EPYC, AMD EPYC 9755, Intel Xeon, Intel Xeon 6975P-C).", "HSE06 single point with a search for lower states in our DFT code (250 atoms): 613 s on 32 vCPUs (AMD EPYC).", "HSE06 single point with a search for lower states in our DFT code, 5 runs (251 atoms): 39 to 84 s each on one H100.", "HISS single point with a search for lower states in our DFT code, 3 runs (251 atoms): 56 to 69 s each on one H100.", "HISS single point with a search for lower states in our DFT code (250 atoms): 638 s on 32 vCPUs (AMD EPYC).", "TASK single point with a search for lower states in our DFT code, 3 runs (251 atoms): 13 to 15 s each on one H100.", "TASK single point with a search for lower states in our DFT code (250 atoms): 159 s on 16 vCPUs (AMD EPYC).", "HSE06 relaxation in our DFT code, 4 runs (500 to 501 atoms): 23 to 83 s each on one H100."]}